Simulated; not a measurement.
{"reaction": "In(OtBu)3 → In(OtBu)2 + OtBu", "what": "Loss of OtBu from tris(tert-butoxo)indium as a radical, in the gas", "ligands": {"OtBu": "tert-butoxo"}, "about": "Each species is calculated as one uncharged molecule in vacuum, in its lowest form found, whatever its form in a real solid, liquid or vapour. Molecules are chosen to fill series, and some have never been made.", "series": ["Loss of OtBu from M(OtBu)3 as a radical, in the gas", "Loss of X from InX3 as a radical, in the gas", "Loss of OtBu from In(OtBu)Z2 as a radical, in the gas"], "method": {"program": "The DFT code, in Gaussian basis sets, with all electrons and scalar relativity (X2C).", "structures": "Shapes, conformers and spins were searched with the learned potential OrbMol-v2. The lowest few of each spin were then relaxed in PBE0-D3(BJ), which also gave the harmonic vibrations. That used x2c-TZVPPall on C and H, and the energies' basis on other atoms.", "energies": "Single points on those structures, each with a search for lower electronic states, in x2c-TZVPPall (quadruple zeta from K on) with added diffuse functions, and with no counterpoise correction. Open shells are unrestricted, and so is a singlet where that lowers it. Each species has the spin that is lowest in ωB97M-V, which is the main method. ωB97M(2) is a double hybrid.", "CCSD(T)": "On restricted Hartree–Fock orbitals, in x2c-TZVPPall, plus MP2's change on going to x2c-QZVPPall with added diffuse functions. Hf to Hg instead have cc-pwCVTZ-PP and cc-pwCVQZ-PP, with core potentials. The valence is correlated, with any shells just under it, and the rest is frozen. It isn't extrapolated to a complete basis.", "thermal_terms": "An ideal gas at 1 bar, of rigid rotors with PBE0-D3(BJ)'s unscaled harmonic vibrations. The entropy of modes under about 100 cm⁻¹ is damped by Grimme's formula. Only one conformer counts, so entropies and free energies of floppy molecules are rough. All the methods share these terms, and the spin–orbit shift.", "charges_and_bond_orders": "Intrinsic charges and spin populations come from the DFT code's own form of intrinsic atomic orbitals, and bond orders are Wiberg–Mayer indices in similar orbitals.", "spin_orbit_coupling": "Its shift is that of self-consistent two-component PBE0, in a triple-zeta basis with spin–orbit core potentials on heavy atoms. A light degenerate radical has its first-order lowering instead, and a free F, Cl or Br atom has its hydride's shift plus that lowering (an atom's from the DFT code's built-in PBE atom)."}, "check_against_measurements": "This reaction counts as unchecked, as the check had too few cases like it. On 36 measured main-group bond enthalpies (nearly all to H, halogens or alkyls, and none of them to Ga or In), ωB97M-V is off by a mean of 10 kJ/mol (3.1%), and passes the marks that were set beforehand.", "check_of_the_search": "Of 139 random reactions that were searched again, with 2.5 times the effort and other random starts, 0 of 263 species and 2 of 32 saddles came out over 4 kJ/mol lower. The largest fall in a barrier was 41 kJ/mol (13%). The reaction enthalpies moved by a mean of 0.1 kJ/mol (0.04%). That leaves out 1 whose repeat hadn't ended.", "products_less_reactants": {"enthalpy_at_298_K_kJ_per_mol": {"ωB97M-V": 310.9, "PBE0-D3(BJ)": 285.1, "r²SCAN-D4": 279.8, "ωB97M(2)": 318.4, "CCSD(T)": 321.0}, "agreement": "The 5 values agree on its sign. They span 41 kJ/mol, or 13% of ωB97M-V's.", "its_parts_kJ_per_mol": {"ωB97M-V electronic energy": 321.5, "spin–orbit shift": -0.7, "PBE0-D3(BJ) zero-point energy": -10.9, "heating to 298 K": 1.0}, "PBE0-D3(BJ)_entropy_at_298_K_J_per_mol_K": 205, "ωB97M-V_Gibbs_energy_at_1_bar_kJ_per_mol": {"298 K": 250, "500 K": 205, "700 K": 161}, "D3(BJ)_dispersion's_part_of_PBE0's_value_kJ_per_mol": 19.4}, "the_broken_bond_in_PBE0-D3(BJ)": {"ligand": "OtBu", "distances_Å": {"In–O": 1.98}, "bond_order": 0.78, "relaxed_force_constant_N_per_m": 287, "ligand's_intrinsic_charge_e": -0.43, "ligand's_Bader_charge_e": -0.6, "electronic_energy_to_part_the_unrelaxed_fragments_kJ_per_mol": 309, "their_relaxation_afterwards_kJ_per_mol": {"the rest": -8, "the ligand": -5}}, "ceilings_on_the_rate": {"method": "A rough ceiling, as no path was searched: the equilibrium constant, times the rate at which the two products would rejoin if every collision of hard spheres 5 Å across did so, and at most kT/h. A barrier to rejoining, a change of spin or the need to line up makes the real rate lower, perhaps by powers of ten. It's the forward rate alone, in the high-pressure limit, so a small molecule at a reactor's pressure can be far slower, and a surface far faster. The rates aren't checked against measurements, and an error of 10 kJ/mol changes one 8-fold at 300 °C. The methods share their entropies, whose error can be tenfold too, and isn't in the spread.", "200 °C": {"log10_of_the_rate_per_s": {"ωB97M-V": -13.6, "PBE0-D3(BJ)": -10.8, "r²SCAN-D4": -10.2, "ωB97M(2)": -14.4, "CCSD(T)": -14.7}, "spread_across_methods_in_powers_of_ten": 4.6, "in_ωB97M-V": {"set_by": "the products' parting", "ΔH_kJ_per_mol": 310, "log10_of_the_prefactor_of_exp(−ΔH/RT)_per_s": 20.6}}, "300 °C": {"log10_of_the_rate_per_s": {"ωB97M-V": -7.6, "PBE0-D3(BJ)": -5.2, "r²SCAN-D4": -4.7, "ωB97M(2)": -8.2, "CCSD(T)": -8.5}, "spread_across_methods_in_powers_of_ten": 3.8, "in_ωB97M-V": {"set_by": "the products' parting", "ΔH_kJ_per_mol": 309, "log10_of_the_prefactor_of_exp(−ΔH/RT)_per_s": 20.6}}, "400 °C": {"log10_of_the_rate_per_s": {"ωB97M-V": -3.3, "PBE0-D3(BJ)": -1.3, "r²SCAN-D4": -0.9, "ωB97M(2)": -3.9, "CCSD(T)": -4.1}, "spread_across_methods_in_powers_of_ten": 3.2, "in_ωB97M-V": {"set_by": "the products' parting", "ΔH_kJ_per_mol": 307, "log10_of_the_prefactor_of_exp(−ΔH/RT)_per_s": 20.5}}}, "species": [{"species": "In(OtBu)3", "name": "tris(tert-butoxo)indium", "formula": "C12H27InO3", "spin": "singlet", "starts_relaxed": {"by the learned potential": 48, "by DFT, until clearly higher": 1}, "in_PBE0-D3(BJ)": {"bonds_to_the_centre": [{"ligand": "OtBu", "count": 3, "distances_Å": {"In–O": 1.98}, "bond_order": 0.78, "relaxed_force_constant_N_per_m": 287, "ligand's_intrinsic_charge_e": -0.43}], "angles_degrees": {"O–In–O": [120]}, "centre's_charge_e": {"intrinsic": 1.28, "Bader": 1.81}, "dipole_moment_D": 0.01, "highest_filled_level_eV": -7.45, "orbital_gap_eV": 6.08, "zero_point_energy_kJ_per_mol": 986.5, "entropy_at_298_K_J_per_mol_K": 637, "strongest_harmonic_infrared_bands_[cm⁻¹,km/mol]": [[977, 414], [1215, 441], [1388, 125], [3107, 149], [3134, 240]], "atoms_Å": "In 0.000 0.000 0.000; C 0.188 1.139 -3.162; C 1.326 1.484 -2.210; C 2.648 1.540 -2.961; C 1.049 2.815 -1.521; O 1.476 0.457 -1.239; H -0.766 1.106 -2.625; H 0.369 0.166 -3.623; H 0.092 1.883 -3.955; H 3.462 1.764 -2.269; H 2.627 2.309 -3.736; H 2.853 0.577 -3.431; H 0.990 3.633 -2.243; H 0.094 2.780 -0.987; H 1.846 3.041 -0.810; C -3.227 -0.786 0.564; C -2.797 0.662 0.768; C -2.381 0.888 2.216; C -3.926 1.609 0.387; O -1.720 0.976 -0.104; H -4.095 -1.035 1.179; H -2.420 -1.469 0.846; H -3.487 -0.955 -0.483; H -1.573 0.202 2.494; H -3.211 0.711 2.902; H -2.036 1.915 2.350; H -4.807 1.440 1.009; H -4.203 1.460 -0.658; H -3.604 2.644 0.511; C 1.758 -2.869 0.137; C 1.471 -2.143 1.445; C 2.606 -1.182 1.774; C 1.278 -3.143 2.577; O 0.245 -1.431 1.346; H 2.665 -3.474 0.208; H 0.925 -3.527 -0.116; H 1.906 -2.152 -0.676; H 2.752 -0.467 0.958; H 3.550 -1.713 1.916; H 2.379 -0.634 2.690; H 2.178 -3.743 2.728; H 1.048 -2.618 3.505; H 0.448 -3.812 2.347"}}, {"species": "In(OtBu)2", "name": "bis(tert-butoxo)indium", "formula": "C8H18InO2", "spin": "doublet", "⟨S²⟩_in_ωB97M-V": 0.758, "starts_relaxed": {"by the learned potential": 32, "by DFT, until clearly higher": 2}, "in_PBE0-D3(BJ)": {"bonds_to_the_centre": [{"ligand": "OtBu", "count": 2, "distances_Å": {"In–O": 2.015}, "bond_order": 0.83, "relaxed_force_constant_N_per_m": 221, "ligand's_intrinsic_charge_e": -0.4}], "angles_degrees": {"O–In–O": [108]}, "centre's_charge_e": {"intrinsic": 0.8, "Bader": 1.16}, "centre's_intrinsic_spin_population": 0.58, "dipole_moment_D": 2.26, "highest_filled_level_eV": -5.99, "orbital_gap_eV": 2.63, "zero_point_energy_kJ_per_mol": 654.4, "entropy_at_298_K_J_per_mol_K": 520, "strongest_harmonic_infrared_bands_[cm⁻¹,km/mol]": [[978, 135], [1214, 334], [1255, 89], [3106, 179], [3133, 135]], "atoms_Å": "In 0.000 0.000 0.000; C 3.216 1.388 -0.280; C 1.999 2.299 -0.395; C 2.267 3.394 -1.425; C 1.680 2.927 0.957; O 0.889 1.581 -0.879; H 4.105 1.942 0.027; H 3.035 0.605 0.465; H 3.418 0.910 -1.240; H 2.476 2.947 -2.398; H 3.121 4.007 -1.129; H 1.390 4.035 -1.524; H 0.786 3.548 0.880; H 2.505 3.547 1.316; H 1.497 2.148 1.704; C -3.398 -1.656 -2.101; C -2.425 -1.643 -0.924; C -1.668 -2.965 -0.864; C -3.188 -1.413 0.376; O -1.537 -0.578 -1.169; H -2.852 -1.801 -3.034; H -4.130 -2.459 -1.993; H -3.926 -0.704 -2.157; H -2.347 -3.812 -0.743; H -1.093 -3.109 -1.780; H -0.975 -2.968 -0.016; H -2.498 -1.413 1.226; H -3.697 -0.449 0.345; H -3.932 -2.194 0.549"}}, {"species": "OtBu", "name": "tert-butoxyl radical", "formula": "C4H9O", "smiles": "CC(C)(C)[O]", "spin": "doublet", "⟨S²⟩_in_ωB97M-V": 0.754}], "run_times": ["search over shapes, conformers and spins, with the learned potential OrbMol-v2, 3 runs (14 to 43 atoms): 17 to 438 s each on 4 vCPUs (AMD EPYC, Intel Xeon).", "PBE0-D3(BJ) relaxations and vibrations, in the DFT code, 2 runs (29 to 43 atoms): 467 to 503 s each on 16 vCPUs (AMD EPYC).", "single points in four functionals, with PBE0's charges and bond orders, in the DFT code, 2 runs (29 to 43 atoms): 147 to 329 s each on 16 vCPUs (AMD EPYC, Intel Xeon).", "PBE0-D3(BJ) relaxations and vibrations, in the DFT code (14 atoms): 50 s on 4 vCPUs (AMD EPYC).", "single points in four functionals, with PBE0's charges and bond orders, in the DFT code (14 atoms): 85 s on 4 vCPUs (AMD EPYC).", "PBE0 single points without and with spin–orbit coupling, in the DFT code (43 atoms): 34 s on 16 vCPUs (AMD EPYC).", "CCSD(T) in a triple-zeta basis, and MP2 in a quadruple-zeta one, in the DFT code, 2 runs (29 to 43 atoms): 87 to 175 s each on one H200.", "PBE0 single points without and with spin–orbit coupling, in the DFT code (29 atoms): 191 s on 8 vCPUs (AMD EPYC).", "PBE0 single points without and with spin–orbit coupling, in the DFT code (14 atoms): 50 s on 4 vCPUs (AMD EPYC).", "CCSD(T) in a triple-zeta basis, and MP2 in a quadruple-zeta one, in the DFT code (14 atoms): 158 s on 16 vCPUs (AMD EPYC).", "PBE0-D3(BJ) single points of the two unrelaxed fragments, in the DFT code (29 atoms): 22 s on 16 vCPUs (AMD EPYC)."]}